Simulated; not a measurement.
{"material": "LaB₆ on diamond(111)", "family": "contacts to diamond", "design": {"semiconductor": "diamond", "face": "(111)", "contact": "LaB6", "termination": null}, "name": "LaB₆ on diamond(111)", "semiconductor": "diamond", "semiconductor_face": "(111)", "contact": "LaB6", "contact_structure": "relaxed from COD 2104747", "contact_space_group": "Pm-3m", "spin": "none, so any magnetic order is left out", "terminating_element": null, "segregated_element": null, "method": "Periodic cells of alternating semiconductor and contact, each with two interfaces and its own orientation of the contact, which takes the strain. The learned potential PET-MAD chose each cell's endings and arrangement. Our DFT code then relaxed all but the semiconductor's middle in r²SCAN (PAW, 480 eV). A barrier joins r²SCAN's Fermi level to the bulk's HSE06 band edges through the electrostatic potential in that middle, with spin–orbit coupling in the valence edge. It and the interface energy are means of the cell's two interfaces. The interface energy is against the bulk semiconductor and the strained contact, whose strain energy is the learned potential's, at the chemical potentials given, which are in the middle of any range that is left free, and against the pure element for any added atoms. That with no reservoir has each cell at the potentials that favour it least, of those that the two crystals allow. A relaxation has settled once its forces are under 0.12 eV/Å and the next step promises under 0.03 eV, or once they are under 0.35 eV/Å and two steps have gained under 0.03 eV.", "check_against_measurements": {"summary": "This method failed its comparison with measurements on such contacts. Against published hole barriers of 38 contacts on bare or terminated diamond, it was 0.62 eV off (root mean square), and 0.31 eV too high on average. The difference between two contacts or terminations was 0.66 eV off, which ties with the 0.67 eV of predicting none. Compounds and interface energies are unchecked. That comparison came before terminated faces were made to keep their order, and a rerun of most of those cases was no better. The calculated gap is 5.30 eV, against a measured 5.47 (as quoted by Baumann and Nemanich, Journal of Applied Physics 83, 2072, 1998). So these values are this method's, and aren't known to be a real contact's.", "properties": {}}, "notes": ["with one cell, the barrier is that of the arrangement found, and another search could give a different one", "every interface is clean and at 0 K; the search lets the outer 3 to 4 Å of each crystal mix, which for a reactive metal can take up most or all of the contact, as that may be only 11 Å thick", "the search is short and can miss the lowest arrangement, and the barriers have no image lowering or band bending", "the k-mesh is shifted to leave out the zone's centre, so states at a band's very edge aren't sampled; a negative barrier means that the Fermi level lies in the band, and its size is rough", "VASP supplied the band edges' small steps from the k-mesh to the true extrema, and the spin–orbit shift"], "electron_barrier_eV": 4.46, "hole_barrier_eV": 0.83, "hse06_band_gap_eV": 5.3, "interface_energy_J_per_m2": 3.78, "interface_energy_with_no_reservoir_J_per_m2": 4.43, "values_are": "means over the cells", "cells_without_a_result": 0, "barrier_standard_error_eV": 0.14, "barrier_standard_error_is": "from the 0.14 eV by which such a contact's cells usually scatter", "chemical_potentials_against_the_elements_eV": {"C": 0.0, "La": -2.2, "B": -0.37}, "cells": [{"contact_face": "(100)", "contact_strains_percent": [5.0, 1.1], "area_angstrom2": 54.9, "formula": "C220B60La12", "electron_barrier_eV": 4.46, "hole_barrier_eV": 0.83, "interface_energy_J_per_m2": 3.78, "k_mesh": [6, 2, 1], "largest_force_eV_per_angstrom": 0.246, "relaxation_settled": true, "thickest_mixed_layer_angstrom": 0.0, "contact_atoms": 72, "contact_atoms_over_3.6_angstrom_from_the_semiconductors": 54, "structure_from_the_learned_potential": {"lattice_angstrom": [[0.0, 4.361, 0.0], [-12.589, 0.0, 0.0], [5.867, -0.507, 37.747]], "species": ["B", "B", "B", "B", "B", "B", "B", "B", "B", "B", "B", "B", "B", "B", "B", "La", "La", "La", "B", "B", "B", "C", "C", "C", "C", "C", "C", "C", "C", "C", "C", "C", "C", "C", "C", "C", "C", "C", "C", "C", "C", "C", "C", "C", "C", "C", "C", "C", "C", "C", "C", "C", "C", "C", "C", "C", "C", "C", "C", "C", "C", "C", "C", "C", "C", "C", "C", "C", "C", "C", "C", "C", "C", "C", "C", "C", "C", "C", "C", "C", "C", "C", "C", "C", "C", "C", "C", "C", "C", "C", "C", "C", "C", "C", "C", "C", "C", "C", "C", "C", "C", "C", "C", "C", "C", "C", "C", "C", "C", "C", "C", "C", "C", "C", "C", "C", "C", "C", "C", "C", "C", "C", "C", "C", "C", "C", "C", "C", "C", "C", "C", "C", "C", "C", "C", "C", "C", "C", "C", "C", "C", "C", "C", "C", "C", "C", "C", "C", "C", "C", "C", "C", "C", "C", "C", "C", "C", "C", "C", "C", "C", "C", "C", "C", "C", "C", "C", "C", "C", "C", "C", "C", "C", "C", "C", "C", "C", "C", "C", "C", "C", "C", "C", "C", "C", "C", "C", "C", "C", "C", "C", "C", "C", "C", "C", "C", "C", "C", "C", "C", "C", "C", "C", "C", "C", "C", "C", "C", "C", "C", "C", "C", "C", "C", "C", "C", "C", "C", "C", "C", "C", "C", "C", "C", "C", "C", "C", "C", "C", "C", "C", "C", "C", "C", "C", "C", "C", "C", "C", "C", "C", "B", "B", "B", "La", "La", "La", "B", "B", "B", "B", "B", "B", "B", "B", "B", "B", "B", "B", "B", "B", "B", "B", "B", "B", "La", "La", "La", "B", "B", "B", "B", "B", "B", "B", "B", "B", "B", "B", "B", "B", "B", "B", "B", "B", "B", "La", "La", "La", "B", "B", "B"], "cartesian_positions_angstrom": [[-0.003, 2.295, -14.783], [-2.94, 0.965, -14.763], [-9.652, 0.97, -14.759], [-11.346, 0.988, -14.762], [-1.246, 0.988, -14.766], [-8.399, 4.04, -14.731], [-4.194, 4.038, -14.735], [-0.002, 4.087, -14.748], [-8.404, 2.243, -14.712], [-4.188, 2.24, -14.717], [-7.158, 0.972, -14.663], [-5.434, 0.972, -14.667], [-0.002, 1.082, -13.498], [-4.106, 0.913, -13.449], [-8.481, 0.915, -13.445], [-10.483, 3.136, -12.939], [-2.11, 3.129, -12.938], [-6.297, 3.158, -12.88], [-0.0, 1.262, -11.787], [-3.912, 0.803, -11.686], [-8.674, 0.805, -11.686], [-11.399, 2.154, -10.584], [-1.185, 2.15, -10.581], [-6.294, 2.198, -10.567], [-8.8, 2.102, -10.56], [-3.783, 2.098, -10.559], [-10.011, 0.03, -10.542], [-2.575, 0.031, -10.545], [-4.981, 0.034, -10.546], [-7.598, 0.04, -10.545], [-12.586, 0.077, -10.54], [-10.061, 2.885, -10.15], [-2.523, 2.884, -10.151], [-5.027, 2.894, -10.099], [-7.555, 2.9, -10.098], [-6.287, 0.759, -10.104], [0.002, 2.936, -10.049], [-1.277, 0.739, -10.009], [-11.308, 0.744, -10.008], [-3.774, 0.71, -9.888], [-8.808, 0.711, -9.89], [-10.076, 2.898, -8.508], [-2.513, 2.896, -8.508], [-5.024, 2.907, -8.498], [-7.559, 2.914, -8.498], [-12.589, 2.929, -8.488], [-6.29, 0.726, -8.496], [-1.269, 0.724, -8.471], [-11.314, 0.73, -8.468], [-3.776, 0.726, -8.404], [-8.807, 0.726, -8.404], [-6.29, 3.635, -7.991], [-1.266, 3.632, -7.98], [-11.325, 3.633, -7.98], [-12.59, 1.464, -7.975], [-8.818, 3.623, -7.966], [-7.54, 1.462, -7.964], [-3.771, 3.623, -7.969], [-5.04, 1.457, -7.956], [-10.069, 1.461, -7.949], [-2.511, 1.455, -7.948], [-6.29, 3.632, -6.431], [-11.326, 3.635, -6.429], [-0.001, 1.46, -6.429], [-8.816, 3.62, -6.42], [-1.26, 3.631, -6.427], [-7.546, 1.452, -6.421], [-3.772, 3.624, -6.426], [-5.042, 1.457, -6.415], [-10.077, 1.457, -6.414], [-2.513, 1.462, -6.412], [-12.587, 4.363, -5.914], [-7.552, 4.354, -5.918], [-5.034, 4.358, -5.911], [-11.331, 2.184, -5.911], [-10.069, 4.359, -5.91], [-2.517, 4.361, -5.908], [-6.295, 2.18, -5.902], [-1.258, 2.183, -5.906], [-8.812, 2.174, -5.903], [-3.775, 2.181, -5.904], [-12.589, 4.359, -4.367], [-7.553, 4.357, -4.374], [-2.518, 4.364, -4.366], [-6.3, 2.183, -4.362], [-8.811, 2.176, -4.366], [-11.332, 2.18, -4.372], [-10.07, 4.36, -4.369], [-5.039, 4.362, -4.367], [-1.26, 2.181, -4.368], [-3.776, 2.177, -4.365], [-3.779, 0.723, -3.851], [-5.038, 2.908, -3.855], [-1.256, 0.727, -3.854], [-2.517, 2.91, -3.851], [-11.331, 0.726, -3.854], [-0.0, 2.905, -3.854], [-8.811, 0.724, -3.85], [-10.071, 2.904, -3.854], [-6.298, 0.727, -3.854], [-7.557, 2.907, -3.852], [-3.777, 0.727, -2.313], [-5.036, 2.907, -2.313], [-1.259, 0.727, -2.313], [-2.518, 2.907, -2.313], [-11.33, 0.727, -2.313], [0.0, 2.907, -2.313], [-8.812, 0.727, -2.313], [-10.071, 2.907, -2.313], [-6.294, 0.727, -2.313], [-7.553, 2.907, -2.313], [-2.518, 1.454, -1.799], [-3.777, 3.634, -1.799], [0.0, 1.454, -1.799], [-1.259, 3.634, -1.799], [-10.071, 1.454, -1.799], [-11.33, 3.634, -1.799], [-7.553, 1.454, -1.799], [-8.812, 3.634, -1.799], [-5.036, 1.454, -1.799], [-6.294, 3.634, -1.799], [-2.518, 1.454, -0.257], [-3.777, 3.634, -0.257], [0.0, 1.454, -0.257], [-1.259, 3.634, -0.257], [-10.071, 1.454, -0.257], [-11.33, 3.634, -0.257], [-7.553, 1.454, -0.257], [-8.812, 3.634, -0.257], [-5.036, 1.454, -0.257], [-6.294, 3.634, -0.257], [-1.259, 2.18, 0.257], [-2.518, 4.361, 0.257], [-11.33, 2.18, 0.257], [0.0, 4.361, 0.257], [-8.812, 2.18, 0.257], [-10.071, 4.361, 0.257], [-6.294, 2.18, 0.257], [-7.553, 4.361, 0.257], [-3.777, 2.18, 0.257], [-5.036, 4.361, 0.257], [-1.259, 2.18, 1.799], [-2.518, 4.361, 1.799], [-11.33, 2.18, 1.799], [0.0, 4.361, 1.799], [-8.812, 2.18, 1.799], [-10.071, 4.361, 1.799], [-6.294, 2.18, 1.799], [-7.553, 4.361, 1.799], [-3.777, 2.18, 1.799], [-5.036, 4.361, 1.799], [0.0, 2.907, 2.313], [-1.259, 0.727, 2.313], [-10.071, 2.907, 2.313], [-11.33, 0.727, 2.313], [-7.553, 2.907, 2.313], [-8.812, 0.727, 2.313], [-5.036, 2.907, 2.313], [-6.294, 0.727, 2.313], [-2.518, 2.907, 2.313], [-3.777, 0.727, 2.313], [0.001, 2.911, 3.854], [-1.259, 0.732, 3.855], [-10.074, 2.908, 3.852], [-11.331, 0.732, 3.854], [-7.552, 2.912, 3.853], [-8.814, 0.73, 3.854], [-5.038, 2.912, 3.853], [-6.298, 0.736, 3.848], [-2.518, 2.913, 3.852], [-3.779, 0.732, 3.855], [-6.296, 3.646, 4.362], [-11.328, 3.64, 4.367], [-3.776, 3.636, 4.363], [-1.26, 3.636, 4.366], [-5.039, 1.456, 4.367], [-8.814, 3.635, 4.359], [-12.589, 1.458, 4.365], [-10.071, 1.456, 4.368], [-7.557, 1.457, 4.363], [-2.518, 1.459, 4.366], [-6.295, 3.638, 5.898], [-1.261, 3.629, 5.902], [-11.333, 3.633, 5.903], [-8.814, 3.633, 5.899], [-3.776, 3.632, 5.902], [-5.033, 1.457, 5.907], [-0.002, 1.453, 5.905], [-10.072, 1.453, 5.914], [-2.52, 1.452, 5.914], [-7.554, 1.458, 5.907], [-5.032, 4.357, 6.406], [-7.561, 4.359, 6.415], [-12.595, 4.353, 6.405], [-2.516, 4.356, 6.423], [-6.29, 2.193, 6.406], [-11.334, 2.19, 6.416], [-10.068, 4.354, 6.414], [-3.779, 2.183, 6.426], [-1.256, 2.182, 6.42], [-8.813, 2.18, 6.426], [-12.59, 4.355, 7.939], [-5.034, 4.356, 7.939], [-7.563, -0.009, 7.959], [-11.332, 2.19, 7.958], [-10.061, 4.36, 7.958], [-6.289, 2.19, 7.948], [-2.518, 4.35, 7.973], [-3.784, 2.176, 7.976], [-1.254, 2.182, 7.974], [-8.817, 2.185, 7.987], [-11.33, 0.731, 8.392], [-6.296, 0.727, 8.392], [-1.245, 0.723, 8.465], [-3.792, 0.721, 8.46], [-2.523, 2.882, 8.486], [-8.81, 0.733, 8.493], [-10.084, 2.908, 8.492], [-7.542, 2.899, 8.492], [-5.032, 2.917, 8.494], [0.002, 2.915, 8.502], [-6.293, 0.744, 9.878], [-11.332, 0.741, 9.878], [-1.24, 0.723, 10.003], [-3.799, 0.717, 9.998], [-2.512, 2.887, 10.047], [-10.081, 2.916, 10.093], [-7.55, 2.92, 10.091], [-8.813, 0.693, 10.099], [-5.044, 2.928, 10.14], [-12.583, 2.933, 10.148], [-2.521, 1.382, 10.532], [-5.099, 1.424, 10.539], [-10.125, 1.414, 10.537], [-7.503, 1.417, 10.532], [-6.304, 3.716, 10.542], [-12.528, 1.427, 10.535], [-11.322, 3.716, 10.549], [-8.817, 3.615, 10.557], [-1.326, 3.675, 10.579], [-3.71, 3.666, 10.574], [-11.192, 0.65, 11.676], [-6.437, 0.653, 11.673], [-2.52, 0.201, 11.781], [-8.824, 2.667, 12.882], [-0.417, 2.678, 12.941], [-4.632, 2.685, 12.937], [-11.002, 0.542, 13.44], [-6.632, 0.544, 13.437], [-2.523, 0.375, 13.491], [-7.957, 0.485, 14.654], [-9.682, 0.483, 14.663], [-10.927, 3.576, 14.712], [-6.712, 3.578, 14.705], [-2.523, 1.73, 14.742], [-6.716, 1.78, 14.723], [-10.922, 1.778, 14.729], [-3.769, 0.466, 14.754], [-1.281, 0.464, 14.759], [-12.174, 0.486, 14.753], [-5.464, 0.488, 14.752], [-2.525, 3.523, 14.778], [-10.898, 0.486, 15.95], [-6.742, 0.487, 15.941], [-2.526, 0.461, 15.985], [-8.814, 2.623, 16.823], [-4.613, 2.626, 16.845], [-0.421, 2.628, 16.85], [-10.903, 0.472, 17.632], [-6.737, 0.471, 17.619], [-2.524, 0.475, 17.652], [-12.166, 0.471, 18.862], [-7.974, 0.469, 18.863], [-3.771, 0.472, 18.882], [-10.917, 1.758, 18.871], [-6.725, 1.756, 18.854], [-2.521, 1.761, 18.884], [-9.671, 0.47, 18.879], [-5.476, 0.469, 18.859], [-1.273, 0.472, 18.878], [-10.918, 3.548, 18.871], [-6.725, 3.546, 18.856], [-2.521, 3.55, 18.887], [-10.934, 0.471, 20.108], [-6.723, 0.469, 20.088], [-2.509, 0.473, 20.12], [-8.813, 2.627, 20.904], [-4.618, 2.626, 20.909], [-0.419, 2.629, 20.934], [-10.939, 0.46, 21.79], [-6.722, 0.486, 21.755], [-2.506, 0.462, 21.797]]}, "structure_relaxed_in_r2scan": {"lattice_angstrom": [[0.0, 4.361, 0.0], [-12.589, 0.0, 0.0], [5.871, -0.586, 37.796]], "species": ["B", "B", "B", "B", "B", "B", "B", "B", "B", "B", "B", "B", "B", "B", "B", "La", "La", "La", "B", "B", "B", "C", "C", "C", "C", "C", "C", "C", "C", "C", "C", "C", "C", "C", "C", "C", "C", "C", "C", "C", "C", "C", "C", "C", "C", "C", "C", "C", "C", "C", "C", "C", "C", "C", "C", "C", "C", "C", "C", "C", "C", "C", "C", "C", "C", "C", "C", "C", "C", "C", "C", "C", "C", "C", "C", "C", "C", "C", "C", "C", "C", "C", "C", "C", "C", "C", "C", "C", "C", "C", "C", "C", "C", "C", "C", "C", "C", "C", "C", "C", "C", "C", "C", "C", "C", "C", "C", "C", "C", "C", "C", "C", "C", "C", "C", "C", "C", "C", "C", "C", "C", "C", "C", "C", "C", "C", "C", "C", "C", "C", "C", "C", "C", "C", "C", "C", "C", "C", "C", "C", "C", "C", "C", "C", "C", "C", "C", "C", "C", "C", "C", "C", "C", "C", "C", "C", "C", "C", "C", "C", "C", "C", "C", "C", "C", "C", "C", "C", "C", "C", "C", "C", "C", "C", "C", "C", "C", "C", "C", "C", "C", "C", "C", "C", "C", "C", "C", "C", "C", "C", "C", "C", "C", "C", "C", "C", "C", "C", "C", "C", "C", "C", "C", "C", "C", "C", "C", "C", "C", "C", "C", "C", "C", "C", "C", "C", "C", "C", "C", "C", "C", "C", "C", "C", "C", "C", "C", "C", "C", "C", "C", "C", "C", "C", "C", "C", "C", "C", "C", "C", "C", "B", "B", "B", "La", "La", "La", "B", "B", "B", "B", "B", "B", "B", "B", "B", "B", "B", "B", "B", "B", "B", "B", "B", "B", "La", "La", "La", "B", "B", "B", "B", "B", "B", "B", "B", "B", "B", "B", "B", "B", "B", "B", "B", "B", "B", "La", "La", "La", "B", "B", "B"], "cartesian_positions_angstrom": [[-0.001, 2.328, -14.791], [-2.934, 1.008, -14.778], [-9.654, 1.006, -14.773], [-11.336, 1.019, -14.777], [-1.251, 1.022, -14.78], [-8.396, 4.071, -14.745], [-4.191, 4.071, -14.75], [0.0, 4.094, -14.772], [-8.398, 2.3, -14.723], [-4.188, 2.3, -14.727], [-7.143, 1.022, -14.695], [-5.444, 1.021, -14.7], [0.0, 1.085, -13.503], [-4.119, 0.956, -13.465], [-8.466, 0.955, -13.46], [-10.487, 3.171, -12.892], [-2.101, 3.166, -12.894], [-6.296, 3.318, -12.771], [0.002, 1.232, -11.8], [-3.968, 0.856, -11.725], [-8.62, 0.856, -11.724], [-11.393, 2.138, -10.575], [-1.195, 2.138, -10.575], [-6.296, 2.19, -10.564], [-8.795, 2.102, -10.556], [-3.792, 2.103, -10.556], [-10.012, 0.032, -10.537], [-2.578, 0.034, -10.538], [-4.986, 0.046, -10.547], [-7.602, 0.048, -10.548], [-12.588, 0.063, -10.547], [-10.061, 2.884, -10.139], [-2.526, 2.886, -10.14], [-5.03, 2.9, -10.095], [-7.56, 2.903, -10.095], [-6.293, 0.757, -10.088], [0.0, 2.921, -10.062], [-1.279, 0.726, -10.008], [-11.31, 0.726, -10.007], [-3.776, 0.717, -9.886], [-8.814, 0.716, -9.888], [-10.078, 2.897, -8.506], [-2.511, 2.901, -8.507], [-5.029, 2.912, -8.501], [-7.559, 2.911, -8.502], [-12.589, 2.924, -8.498], [-6.293, 0.73, -8.498], [-1.273, 0.726, -8.473], [-11.317, 0.724, -8.471], [-3.774, 0.725, -8.41], [-8.814, 0.724, -8.412], [-6.295, 3.636, -7.994], [-1.26, 3.634, -7.98], [-11.328, 3.631, -7.978], [-12.589, 1.46, -7.978], [-8.816, 3.622, -7.965], [-7.548, 1.458, -7.964], [-3.773, 3.624, -7.965], [-5.041, 1.46, -7.963], [-10.074, 1.456, -7.948], [-2.514, 1.459, -7.948], [-6.294, 3.635, -6.435], [-11.329, 3.63, -6.427], [-0.001, 1.457, -6.43], [-8.817, 3.626, -6.421], [-1.261, 3.629, -6.429], [-7.547, 1.458, -6.422], [-3.771, 3.627, -6.421], [-5.041, 1.459, -6.422], [-10.074, 1.46, -6.413], [-2.517, 1.462, -6.414], [-12.59, 4.361, -5.92], [-7.553, 4.36, -5.919], [-5.035, 4.361, -5.919], [-11.332, 2.18, -5.907], [-10.075, 4.36, -5.91], [-2.514, 4.362, -5.91], [-6.294, 2.184, -5.909], [-1.258, 2.18, -5.906], [-8.811, 2.181, -5.905], [-3.779, 2.182, -5.901], [-12.589, 4.361, -4.373], [-7.553, 4.36, -4.373], [-2.517, 4.361, -4.368], [-6.296, 2.184, -4.368], [-8.812, 2.181, -4.366], [-11.332, 2.18, -4.367], [-10.071, 4.36, -4.368], [-5.038, 4.361, -4.373], [-1.257, 2.182, -4.366], [-3.778, 2.179, -4.362], [-3.779, 0.724, -3.855], [-5.037, 2.909, -3.854], [-1.257, 0.727, -3.856], [-2.517, 2.908, -3.853], [-11.331, 0.726, -3.856], [0.0, 2.909, -3.854], [-8.811, 0.727, -3.855], [-10.072, 2.907, -3.854], [-6.296, 0.728, -3.857], [-7.554, 2.908, -3.853], [-3.777, 0.727, -2.313], [-5.036, 2.907, -2.313], [-1.259, 0.727, -2.313], [-2.518, 2.907, -2.313], [-11.33, 0.727, -2.313], [0.0, 2.907, -2.313], [-8.812, 0.727, -2.313], [-10.071, 2.907, -2.313], [-6.294, 0.727, -2.313], [-7.553, 2.907, -2.313], [-2.518, 1.454, -1.799], [-3.777, 3.634, -1.799], [0.0, 1.454, -1.799], [-1.259, 3.634, -1.799], [-10.071, 1.454, -1.799], [-11.33, 3.634, -1.799], [-7.553, 1.454, -1.799], [-8.812, 3.634, -1.799], [-5.036, 1.454, -1.799], [-6.294, 3.634, -1.799], [-2.518, 1.454, -0.257], [-3.777, 3.634, -0.257], [0.0, 1.454, -0.257], [-1.259, 3.634, -0.257], [-10.071, 1.454, -0.257], [-11.33, 3.634, -0.257], [-7.553, 1.454, -0.257], [-8.812, 3.634, -0.257], [-5.036, 1.454, -0.257], [-6.294, 3.634, -0.257], [-1.259, 2.18, 0.257], [-2.518, 4.361, 0.257], [-11.33, 2.18, 0.257], [0.0, 4.361, 0.257], [-8.812, 2.18, 0.257], [-10.071, 4.361, 0.257], [-6.294, 2.18, 0.257], [-7.553, 4.361, 0.257], [-3.777, 2.18, 0.257], [-5.036, 4.361, 0.257], [-1.259, 2.18, 1.799], [-2.518, 4.361, 1.799], [-11.33, 2.18, 1.799], [0.0, 4.361, 1.799], [-8.812, 2.18, 1.799], [-10.071, 4.361, 1.799], [-6.294, 2.18, 1.799], [-7.553, 4.361, 1.799], [-3.777, 2.18, 1.799], [-5.036, 4.361, 1.799], [0.0, 2.907, 2.313], [-1.259, 0.727, 2.313], [-10.071, 2.907, 2.313], [-11.33, 0.727, 2.313], [-7.553, 2.907, 2.313], [-8.812, 0.727, 2.313], [-5.036, 2.907, 2.313], [-6.294, 0.727, 2.313], [-2.518, 2.907, 2.313], [-3.777, 0.727, 2.313], [-0.001, 2.906, 3.854], [-1.26, 0.727, 3.855], [-10.072, 2.908, 3.854], [-11.329, 0.728, 3.855], [-7.553, 2.909, 3.854], [-8.811, 0.729, 3.856], [-5.035, 2.908, 3.854], [-6.295, 0.728, 3.854], [-2.516, 2.906, 3.853], [-3.776, 0.727, 3.856], [-6.294, 3.636, 4.366], [-11.33, 3.636, 4.366], [-3.774, 3.632, 4.366], [-1.26, 3.634, 4.367], [-5.035, 1.454, 4.368], [-8.813, 3.634, 4.366], [-12.589, 1.453, 4.369], [-10.07, 1.455, 4.371], [-7.553, 1.456, 4.371], [-2.518, 1.454, 4.373], [-6.293, 3.635, 5.904], [-1.26, 3.632, 5.908], [-11.33, 3.635, 5.905], [-8.813, 3.628, 5.907], [-3.774, 3.634, 5.907], [-5.033, 1.456, 5.91], [-0.001, 1.455, 5.911], [-10.071, 1.453, 5.917], [-2.518, 1.452, 5.92], [-7.554, 1.454, 5.917], [-5.031, 4.357, 6.414], [-7.56, 4.354, 6.419], [-12.593, 4.356, 6.414], [-2.517, 4.356, 6.432], [-6.291, 2.19, 6.421], [-11.332, 2.19, 6.422], [-10.065, 4.354, 6.421], [-3.778, 2.184, 6.427], [-1.257, 2.183, 6.429], [-8.813, 2.178, 6.436], [-12.59, 4.354, 7.949], [-5.034, 4.355, 7.949], [-7.556, -0.006, 7.962], [-11.331, 2.19, 7.965], [-10.066, 4.353, 7.963], [-6.293, 2.192, 7.964], [-2.518, 4.364, 7.982], [-3.776, 2.184, 7.977], [-1.26, 2.185, 7.98], [-8.811, 2.174, 7.995], [-11.332, 0.728, 8.413], [-6.292, 0.731, 8.412], [-1.24, 0.731, 8.473], [-3.795, 0.731, 8.472], [-2.519, 2.898, 8.498], [-8.811, 0.719, 8.499], [-10.074, 2.901, 8.501], [-7.549, 2.903, 8.502], [-5.029, 2.913, 8.506], [-0.005, 2.911, 8.508], [-6.292, 0.737, 9.888], [-11.332, 0.736, 9.889], [-1.241, 0.728, 10.008], [-3.796, 0.726, 10.007], [-2.517, 2.894, 10.062], [-10.078, 2.911, 10.095], [-7.549, 2.915, 10.094], [-8.81, 0.697, 10.09], [-5.046, 2.931, 10.139], [-12.579, 2.931, 10.141], [-2.519, 1.391, 10.55], [-5.094, 1.422, 10.537], [-10.12, 1.405, 10.549], [-7.502, 1.409, 10.548], [-6.312, 3.711, 10.559], [-12.53, 1.422, 10.537], [-11.312, 3.711, 10.559], [-8.814, 3.624, 10.565], [-1.323, 3.677, 10.577], [-3.712, 3.676, 10.576], [-11.141, 0.599, 11.726], [-6.487, 0.598, 11.725], [-2.52, 0.222, 11.802], [-8.812, 2.496, 12.772], [-0.418, 2.65, 12.895], [-4.62, 2.645, 12.893], [-10.988, 0.499, 13.466], [-6.641, 0.5, 13.461], [-2.52, 0.37, 13.504], [-7.965, 0.433, 14.696], [-9.664, 0.433, 14.701], [-10.919, 3.516, 14.729], [-6.709, 3.516, 14.724], [-2.519, 1.722, 14.773], [-6.711, 1.745, 14.746], [-10.916, 1.744, 14.752], [-3.771, 0.436, 14.779], [-1.268, 0.432, 14.781], [-12.174, 0.447, 14.78], [-5.453, 0.449, 14.774], [-2.518, 3.488, 14.793], [-10.895, 0.443, 15.989], [-6.732, 0.44, 15.981], [-2.52, 0.435, 16.023], [-8.813, 2.621, 16.781], [-4.617, 2.609, 16.818], [-0.423, 2.615, 16.83], [-10.903, 0.431, 17.651], [-6.728, 0.431, 17.638], [-2.518, 0.439, 17.673], [-12.166, 0.435, 18.893], [-7.974, 0.431, 18.889], [-3.773, 0.438, 18.913], [-10.913, 1.73, 18.9], [-6.719, 1.727, 18.883], [-2.517, 1.733, 18.915], [-9.659, 0.434, 18.904], [-5.464, 0.431, 18.884], [-1.263, 0.439, 18.909], [-10.912, 3.5, 18.897], [-6.719, 3.497, 18.883], [-2.517, 3.504, 18.914], [-10.922, 0.438, 20.146], [-6.718, 0.43, 20.124], [-2.509, 0.439, 20.159], [-8.812, 2.612, 20.968], [-4.619, 2.616, 20.981], [-0.423, 2.605, 21.017], [-10.93, 0.426, 21.808], [-6.716, 0.434, 21.775], [-2.505, 0.429, 21.817]]}}], "notes_on_the_results": {"notes": ["the search could add or remove atoms at the chemical potentials given, as if from a reservoir, and the interface energy includes what that gained; had the two crystals been their only source, with pure elements left over, the same cells would give 4.43 J/m², or less if those elements reacted in turn"]}, "run_times": ["structure search with the learned potential PET-MAD (292 atoms): 1,243 s on 16 vCPUs (AMD EPYC).", "r²SCAN relaxation in our DFT code (292 atoms): 1,277 s on 16 vCPUs (Intel Xeon).", "r²SCAN single point in our DFT code (292 atoms): 375 s on 16 vCPUs (AMD EPYC)."]}